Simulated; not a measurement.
{"series": "Single impacts of Ar at 50 eV on bare Ru(0001), after adding 15.9 O per nm², along the normal", "what_changes": "the aim", "about": "These values are gathered from the members' own records, and the series may have further members that aren't given here. A pair of members is compared in the methods that have both. The methods disagree on it if two put it in opposite orders, each by more than any stated margin, and it's otherwise too close to tell if one is within that margin. Signs are counted likewise. A percentage is null where the mean size is within the margin. Agreement between methods doesn't show that they're right.", "quantities": [{"quantity": "the share of its energy that the projectile takes away, in %", "methods_and_checks": ["Each value is from one trajectory of a neutral atom into a slab at rest, by Born–Oppenheimer dynamics in VASP in the functional that is named. It hasn't been checked against measurements. The periodic cells are small, which can change what leaves and the damage. Such cells were tested against much larger ones with Ar, on a learned potential. Where either cell lost an atom off its top, both lost as many in about 70%. The counts of broken bonds differed by 28% of their mean. Bonds are judged by distance."], "members": [{"member": "a point 0.1 Å from the highest atom, which is O", "note": "In r²SCAN: The Ar is reflected, and keeps 8.59 eV (17.2% of its energy). Nothing else leaves within 701 fs. Once relaxed, atoms of the slab that have moved by over 1 Å: 1 Ru and 2 O (the deepest began level with the host's top). The furthest move is 2.78 Å. Bonds between its remaining atoms that are broken: 4 Ru–O and 3 Ru–Ru. New ones: 3 Ru–O (1.96 to 1.97 Å). Its own record lists a doubt.", "r²SCAN": 17.2}, {"member": "point 1 of an evenly scattered sequence", "note": "In r²SCAN: The Ar is reflected, and keeps 8.97 eV (17.9% of its energy). Knocked off the top: O₂. Once relaxed, the slab's remaining atoms are within 0.2 Å of their places, and no bond between them is broken or new. Its own record lists a doubt.", "r²SCAN": 17.9}]}, {"quantity": "the projectile's greatest depth beneath the host's highest atom, in Å", "methods_and_checks": ["Each value is from one trajectory of a neutral atom into a slab at rest, by Born–Oppenheimer dynamics in VASP in the functional that is named. It hasn't been checked against measurements."], "members": [{"member": "a point 0.1 Å from the highest atom, which is O", "note": "Its own record lists a doubt.", "r²SCAN": -1.41}, {"member": "point 1 of an evenly scattered sequence", "note": "Its own record lists a doubt.", "r²SCAN": -1.22}]}, {"quantity": "the greatest kinetic energy of any of the slab's atoms, in eV", "methods_and_checks": ["Each value is from one trajectory of a neutral atom into a slab at rest, by Born–Oppenheimer dynamics in VASP in the functional that is named. It hasn't been checked against measurements."], "members": [{"member": "a point 0.1 Å from the highest atom, which is O", "note": "Its own record lists a doubt.", "r²SCAN": 29.25}, {"member": "point 1 of an evenly scattered sequence", "note": "Its own record lists a doubt.", "r²SCAN": 15.72}]}, {"quantity": "the potential energy at the step with the greatest force on the projectile, in eV", "methods_and_checks": ["Single points in VASP on structures from one r²SCAN trajectory for each member, counted from the slab at rest and the projectile far away. All the methods share those structures, and what an impact leaves is partly chance, so their agreement doesn't make a jump between members a trend. No such energy has been checked against a measurement."], "members": [{"member": "a point 0.1 Å from the highest atom, which is O", "note": "Its own record lists a doubt.", "r²SCAN": 21.16, "r²SCAN+rVV10": 20.93, "PBEsol": 20.61, "RPBE": 22.28}, {"member": "point 1 of an evenly scattered sequence", "note": "Its own record lists a doubt.", "r²SCAN": 32.67, "r²SCAN+rVV10": 32.41, "PBEsol": 31.22, "RPBE": 33.74}], "agreement": {"margin": 0.2, "all methods": {"on_each_member's_sign": {"agree": 2, "disagree": 0}, "on_each_pair's_order": {"agree": 1, "disagree": 0}}, "r²SCAN+rVV10 against r²SCAN": {"on_each_member's_sign": {"agree": 2, "disagree": 0}, "on_each_pair's_order": {"agree": 1, "disagree": 0}, "mean_difference": -0.245, "mean_absolute_difference_as_percent_of_the_mean_size": 0.9, "mean_absolute_difference_in_changes_between_members_as_percent_of_their_mean_size": 0.3}, "PBEsol against r²SCAN": {"on_each_member's_sign": {"agree": 2, "disagree": 0}, "on_each_pair's_order": {"agree": 1, "disagree": 0}, "mean_difference": -1.0, "mean_absolute_difference_as_percent_of_the_mean_size": 3.7, "mean_absolute_difference_in_changes_between_members_as_percent_of_their_mean_size": 7.8}, "RPBE against r²SCAN": {"on_each_member's_sign": {"agree": 2, "disagree": 0}, "on_each_pair's_order": {"agree": 1, "disagree": 0}, "mean_difference": 1.1, "mean_absolute_difference_as_percent_of_the_mean_size": 4.1, "mean_absolute_difference_in_changes_between_members_as_percent_of_their_mean_size": 0.4}}}, {"quantity": "the lasting energy of the relaxed slab and of all that left it, in eV", "methods_and_checks": ["Single points in VASP on structures from one r²SCAN trajectory for each member, counted from the slab at rest and the projectile far away. All the methods share those structures, and what an impact leaves is partly chance, so their agreement doesn't make a jump between members a trend. No such energy has been checked against a measurement. The periodic cells are small, which can change what leaves and the damage. Such cells were tested against much larger ones with Ar, on a learned potential. Where either cell lost an atom off its top, both lost as many in about 70%. The counts of broken bonds differed by 28% of their mean. Bonds are judged by distance."], "members": [{"member": "a point 0.1 Å from the highest atom, which is O", "note": "One k-point couples the damage to its periodic images, so each method's value includes +0.27 eV, by which a shifted 2×2 mesh changes r²SCAN's on the same structures. Its own record lists a doubt.", "r²SCAN": 2.46, "r²SCAN+rVV10": 2.55, "PBEsol": 2.57, "RPBE": 1.97}, {"member": "point 1 of an evenly scattered sequence", "note": "One k-point couples the damage to its periodic images, so each method's value includes +0.17 eV, by which a shifted 2×2 mesh changes r²SCAN's on the same structures. Its own record lists a doubt.", "r²SCAN": 3.36, "r²SCAN+rVV10": 3.64, "PBEsol": 3.43, "RPBE": 2.04}], "agreement": {"margin": 0.3, "all methods": {"on_each_member's_sign": {"agree": 2, "disagree": 0}, "on_each_pair's_order": {"agree": 0, "disagree": 0, "too_close_to_tell": 1}}, "r²SCAN+rVV10 against r²SCAN": {"on_each_member's_sign": {"agree": 2, "disagree": 0}, "on_each_pair's_order": {"agree": 1, "disagree": 0}, "mean_difference": 0.185, "mean_absolute_difference_as_percent_of_the_mean_size": 6.4, "mean_absolute_difference_in_changes_between_members_as_percent_of_their_mean_size": 21.1}, "PBEsol against r²SCAN": {"on_each_member's_sign": {"agree": 2, "disagree": 0}, "on_each_pair's_order": {"agree": 1, "disagree": 0}, "mean_difference": 0.09, "mean_absolute_difference_as_percent_of_the_mean_size": 3.1, "mean_absolute_difference_in_changes_between_members_as_percent_of_their_mean_size": 4.4}, "RPBE against r²SCAN": {"on_each_member's_sign": {"agree": 2, "disagree": 0}, "on_each_pair's_order": {"agree": 0, "disagree": 0, "too_close_to_tell": 1}, "mean_difference": -0.905, "mean_absolute_difference_as_percent_of_the_mean_size": 31.1, "mean_absolute_difference_in_changes_between_members_as_percent_of_their_mean_size": 92.2}}}]}